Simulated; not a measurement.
{"formula": "Nb6WRh", "space_group": "Pm-3", "property": "relaxed structure and formation energy", "method": {"name": "r²SCAN", "program": "dft", "known_error": "On alloys and other crystals with few anions or none in our tests, it missed measured formation enthalpies by 0.05 eV per atom and volumes by 1.5% on average. Its competing phases and elements may have used any of our builds. Put on one zero, their energies agreed within 0.13 meV per atom in nine of ten, but about one magnetic run in fifty ended in another state."}, "notes": ["A learned potential took the relaxation's first steps, and DFT finished it. No distortion of lower symmetry was looked for, except any that an order of spins or orbitals brings, so the crystal may be unstable against one.", "The values with spin–orbit coupling rest on a further run, with no atom moved. All the others leave it out.", "The hull is built from a list of measured and predicted phases of these elements, in the same method. Most of those were relaxed by a learned potential and then loosely by DFT, which in a few left the potential's cell as it was.", "In our tests the cohesive energies of 22 transition metals missed by 0.4 eV per atom on average, and a compound carries its elements' errors in proportion.", "The states at the Fermi level are averaged over about 0.1 eV.", "The formation energy is relative to bcc Nb, bcc W and fcc Rh.", "Our list of phases has no other structure of this formula, so none was compared."], "values": {"formation_energy_eV_per_atom": -0.137, "energy_above_hull_meV_per_atom": 42, "cohesive_energy_eV_per_atom": 6.64, "band_gap_eV": 0.0, "states_at_fermi_level_per_eV_per_atom": 0.83, "unenhanced_sommerfeld_coefficient_mJ_per_K2_per_mol_of_atoms": 1.95, "density_g_per_cm3": 10.07, "volume_Å3_per_atom": 17.39, "magnetic_order": "none", "formation_energy_with_spin_orbit_eV_per_atom": -0.136, "band_gap_with_spin_orbit_eV": 0.0, "states_at_fermi_level_with_spin_orbit_per_eV_per_atom": 0.84, "dimensions_of_bonding": 3, "is_polar": false, "nearest_neighbours_Å": {"Nb–Nb": 2.59, "Nb–Rh": 2.9, "Nb–W": 2.9}, "neighbours": {"Nb": "10 Nb (1 at 2.59, 1 at 2.60 and 8 at 3.17 Å), 2 W at 2.90 Å and 2 Rh at 2.90 Å", "W": "12 Nb at 2.90 Å [icosahedron]", "Rh": "12 Nb at 2.90 Å [icosahedron]"}, "lowest_mixture_of_other_formulas": [{"formula": "Nb8Rh", "space_group": "I4/mmm", "share_of_atoms": 0.45, "formation_energy_eV_per_atom": -0.157, "structure_is_from": "OQMD"}, {"formula": "Nb3Rh", "space_group": "Pm-3n", "share_of_atoms": 0.3, "formation_energy_eV_per_atom": -0.315, "structure_is_from": "the Materials Project"}, {"formula": "NbW", "space_group": "Fd-3m", "share_of_atoms": 0.25, "formation_energy_eV_per_atom": -0.058, "structure_is_from": "OQMD"}], "energy_above_that_mixture_meV_per_atom": 42}, "structure": {"cell": {"a": 5.182}, "sites": [["Nb", "6f", 0.2496, 0, 0.5], ["W", "1a", 0, 0, 0], ["Rh", "1b", 0.5, 0.5, 0.5]], "relaxed_in": "r²SCAN", "before_relaxation": {"source": "a calculated one from the Alexandria database", "space_group": "Pm-3", "cell": {"a": 5.213}, "sites": [["Nb", "6f", 0.2497, 0, 0.5], ["W", "1a", 0, 0, 0], ["Rh", "1b", 0.5, 0.5, 0.5]]}}, "notes_on_the_results": {"notes": ["No lower state came from starting with parallel or opposed spins."]}, "run_times": {"relaxation_and_ground_state": ["The learned potential PET-MAD, first guess at the structure, which DFT may not use (8 atoms): 15 s on 4 vCPUs (Intel Xeon).", "r²SCAN single point, 10 runs (8 atoms): from 7 s (250 k-points, light settings) to 31 s (250 k-points, spin-polarised, light settings) on 4 vCPUs (Intel Xeon), summing to 2.6 min.", "r²SCAN single point (16 atoms, 5×5×5 k-mesh, spin-polarised, light settings): 5 s on 16 vCPUs (AMD EPYC).", "r²SCAN relaxation (8 atoms, 250 k-points, 4 steps): 15 s on 4 vCPUs (Intel Xeon).", "r²SCAN single point with band energies (8 atoms, 432 k-points, bands at 100 k-points): 23 s on 4 vCPUs (Intel Xeon).", "r²SCAN single point with density of states (8 atoms, 128 k-points, 1,024-point k-mesh for the density of states): 13 s on 4 vCPUs (Intel Xeon).", "r²SCAN+SOC single point with density of states (8 atoms, 128 k-points, 1,024-point k-mesh for the density of states): 7 s on 16 vCPUs (AMD EPYC).", "Together these used 18 vCPU-minutes."]}}